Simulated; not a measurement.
{"material": "amorphous In₁₈Ag₁₄Te₆₈", "family": "infrared chalcogenide glasses", "design": {"base": "Te", "second": "In", "second_percent": 18, "third": "Ag", "third_percent": 14, "fourth": null, "fourth_percent": 0}, "nominal_atomic_percent": {"Ag": 14.0, "In": 18.0, "Te": 68.0}, "method": "One cell of this glass, which learned potentials quenched from the melt and DFT then relaxed. One cell's values scatter about the glass's. The melts were cooled under a load, which was chosen to bring six trial glasses near their measured densities. So fast a quench leaves more disorder than a real glass has, and the composition may really crystallise or unmix. VASP then calculated the cells in r²SCAN+rVV10 at one k-point, without spin. A cell counts as relaxed if no force is over 0.15 eV/Å. A learned potential proposes how the ions follow a strain or a field, and directions in which it slides are pinned. That can leave one cell's modulus a fifth too high. The moduli are Voigt's averages, an upper bound. Neighbours are counted within 0.4 Å of the sum of their covalent radii but not across four-membered rings, and their means are over the atoms. The mean bond length averages each kind of bond's median. The formation energy is from the elements' crystals and molecules, whose runs had their own cutoff and k-meshes, with no correction. The electrons' responses are plain r²SCAN's. The spectrum is of independent electrons on a finer mesh, with the empty bands raised by HSE06's shift. Tauc's line is fitted where α is 100,000 to 400,000 per cm. The index is at 1550 nm, from that spectrum alone. The index leaves out the defects' absorption, below the Tauc gap or under 0.25 eV in r²SCAN. A nearly gapless cell's index can be a fifth from the others'.", "check_against_measurements": {"summary": "Against measurements on chalcogenide films and glasses, this method's mean error, and its root-mean-square error in a change, were: density 3% low and 4% (32 cases, and 1 with no value); Young's modulus 14% low and 20% (32 cases); index 7% high and 11% (18 cases); dielectric constant κ 4% high and 24% (8 cases, and 2 with no value); Tauc gap 22% low and 29% (27 cases). Over amorphous materials of all sorts, they were 1% high and 2% for 50 bond lengths, and 1% high and 13% for 53 coordination numbers. Between like materials the Tauc gap did no better than predicting no change. There were too few cases to judge dielectric constant κ. No formation energy or thermal conductivity was compared.", "properties": {"density": {"bar": "met", "least_change_taken_as_resolved": "10%"}, "Young's modulus": {"bar": "missed, with an error in a change of 20%, against a bar of 13% and 44% for predicting no change", "least_change_taken_as_resolved": "22%"}, "refractive index": {"bar": "missed, with an error in a change of 11%, against a bar of 3.5% and 22% for predicting no change", "least_change_taken_as_resolved": "13%"}, "mean bond length": {"bar": "missed, with an error in a change of 2.7% among films, against a bar of 2% and 22% for predicting no change", "least_change_taken_as_resolved": "4%"}, "mean coordination number": {"bar": "missed, with an error in a change of 13% (15% among films), against a bar of 10% and 69% for predicting no change", "least_change_taken_as_resolved": "17%"}}, "failed": {"Tauc gap, between like materials": "an error in a change of 29%, against a bar of 9% and 24% for predicting no change"}}, "atoms_in_the_cell": {"Ag": 14, "In": 18, "Te": 68}, "density_g_per_cm3": 6.224, "youngs_modulus_gpa": 28.18, "mean_coordination": 3.6, "mean_bond_length_angstrom": 2.875, "formation_energy_ev_per_atom": -0.114, "refractive_index": 4.646, "tauc_gap_ev": 0.436, "bulk_modulus_gpa": 24.763, "shear_modulus_gpa": 10.753, "hse06_gap_between_levels_at_gamma_ev": 0.315, "failures": ["It gave no response to a field. Its gap in r²SCAN is under 0.25 eV, which is too narrow for a finite field."], "structure_from_the_learned_potential": {"cubic_cell_side_angstrom": 14.655, "positions_angstrom": {"Ag": [[2.783, 9.075, 8.761], [4.512, 10.733, 10.546], [3.299, 3.724, 4.308], [3.39, 9.323, 3.136], [2.561, 1.978, 0.144], [9.655, 3.638, 10.584], [8.088, 8.687, 12.266], [0.348, 5.992, 8.46], [8.175, 1.3, 6.606], [9.228, 11.844, 11.277], [14.294, 10.921, 5.003], [8.082, 6.23, 13.767], [5.051, 6.093, 10.227], [4.392, 8.925, 0.206]], "In": [[13.43, 7.31, 2.882], [12.233, 14.602, 10.678], [5.839, 4.132, 7.19], [6.078, 9.52, 6.169], [13.509, 1.94, 3.608], [9.32, 4.884, 6.774], [14.508, 10.772, 0.443], [2.668, 14.141, 12.309], [5.792, 13.731, 13.75], [4.881, 5.049, 13.414], [3.194, 12.867, 8.064], [1.858, 14.092, 4.106], [7.303, 11.222, 9.179], [12.214, 7.837, 11.146], [0.93, 6.296, 14.232], [7.729, 2.19, 0.242], [12.45, 7.574, 6.421], [11.344, 14.232, 0.842]], "Te": [[13.774, 4.041, 5.577], [9.167, 0.09, 13.634], [5.406, 7.678, 4.234], [8.198, 11.342, 6.299], [8.835, 8.706, 9.582], [6.662, 9.706, 1.596], [9.852, 13.771, 9.31], [11.494, 5.617, 4.437], [4.127, 3.598, 9.412], [8.914, 7.718, 6.423], [12.267, 9.205, 14.153], [2.87, 6.975, 1.554], [8.964, 8.737, 0.253], [3.791, 12.117, 3.567], [11.658, 10.172, 5.749], [0.86, 5.547, 3.876], [11.236, 10.174, 9.854], [13.316, 12.211, 11.745], [13.629, 13.689, 4.125], [0.724, 2.399, 10.718], [11.116, 11.79, 13.411], [10.376, 13.297, 3.328], [6.567, 13.708, 6.047], [2.322, 0.533, 6.704], [1.972, 3.953, 7.679], [11.344, 2.109, 12.297], [5.02, 0.79, 11.679], [7.742, 5.163, 9.151], [2.284, 4.146, 13.076], [3.915, 5.901, 6.003], [5.441, 8.697, 8.793], [9.212, 7.489, 3.639], [3.461, 10.802, 6.132], [0.148, 9.473, 8.433], [2.116, 12.055, 10.517], [4.72, 1.598, 5.695], [10.549, 5.844, 12.263], [8.334, 1.467, 9.395], [2.328, 10.465, 13.724], [14.051, 0.859, 8.779], [12.173, 2.36, 1.196], [6.671, 11.301, 12.204], [7.183, 3.738, 12.623], [7.738, 14.066, 2.878], [5.249, 1.226, 1.233], [12.283, 6.17, 8.779], [1.679, 1.926, 2.806], [13.209, 4.121, 11.644], [0.011, 12.045, 7.453], [10.764, 1.312, 5.505], [14.183, 13.532, 0.913], [7.241, 5.546, 1.76], [12.92, 6.224, 0.392], [0.561, 9.578, 2.873], [5.816, 13.78, 8.788], [11.254, 9.459, 3.126], [0.406, 8.164, 12.085], [0.654, 7.707, 6.119], [2.121, 6.811, 10.376], [3.264, 12.863, 0.212], [4.631, 4.553, 1.639], [7.554, 3.54, 5.024], [11.407, 3.147, 7.582], [9.548, 3.596, 1.837], [12.204, 13.797, 6.696], [7.688, 12.305, 0.719], [5.434, 7.621, 12.555], [0.363, 0.826, 13.123]]}}, "structure_relaxed_by_dft": {"cubic_cell_side_angstrom": 14.841, "positions_angstrom": {"Ag": [[2.947, 9.359, 8.764], [4.679, 11.003, 10.483], [3.296, 3.786, 4.316], [3.529, 9.584, 3.221], [2.598, 2.127, 0.128], [9.79, 3.756, 10.83], [8.407, 8.337, 12.349], [0.547, 6.128, 8.683], [8.328, 1.294, 6.598], [8.97, 12.971, 11.824], [13.896, 10.847, 4.766], [8.093, 6.213, 14.235], [5.109, 6.266, 10.404], [4.42, 9.056, 0.127]], "In": [[13.679, 7.401, 3.015], [12.34, 0.052, 10.821], [5.897, 4.249, 7.35], [6.222, 9.667, 6.384], [13.526, 1.81, 3.74], [9.495, 4.774, 6.745], [14.737, 10.789, 0.448], [2.859, 14.27, 12.327], [5.928, 13.909, 13.922], [4.899, 5.183, 13.47], [3.401, 13.177, 8.072], [1.977, 14.228, 3.924], [7.573, 11.886, 9.538], [12.278, 7.764, 11.118], [1.023, 6.625, 14.389], [7.651, 2.26, 0.451], [12.622, 7.337, 6.659], [11.356, 14.101, 0.71]], "Te": [[13.868, 3.986, 5.69], [9.136, 0.178, 13.88], [5.422, 7.826, 4.401], [8.179, 11.71, 6.613], [8.792, 9.192, 9.759], [6.73, 9.751, 1.574], [9.92, 14.08, 9.476], [11.597, 5.654, 4.5], [4.225, 3.779, 9.657], [8.935, 7.708, 6.446], [12.429, 9.27, 14.361], [2.953, 7.203, 1.613], [9.018, 8.706, 0.261], [4.025, 12.314, 3.635], [11.624, 9.963, 6.232], [0.786, 5.518, 3.943], [11.477, 10.089, 9.652], [13.391, 12.573, 12.009], [13.912, 13.66, 3.83], [0.744, 2.469, 10.819], [11.14, 11.858, 13.429], [10.576, 13.346, 3.365], [6.507, 14.052, 6.159], [2.25, 0.474, 6.567], [2.034, 3.955, 7.969], [11.524, 2.296, 12.44], [5.231, 0.84, 11.804], [7.985, 5.215, 9.166], [2.251, 4.37, 13.251], [3.935, 5.976, 6.071], [5.576, 8.76, 8.978], [9.36, 7.511, 3.742], [3.567, 10.913, 6.333], [0.274, 9.66, 8.416], [2.198, 12.29, 10.463], [4.686, 1.729, 5.84], [10.373, 6.13, 12.414], [8.497, 1.697, 9.432], [2.366, 10.611, 13.809], [14.201, 0.828, 8.88], [12.188, 2.188, 1.243], [6.657, 11.5, 12.388], [7.296, 3.827, 12.946], [7.866, 13.903, 2.998], [5.153, 1.106, 1.169], [12.648, 5.856, 9.007], [1.598, 1.965, 2.786], [13.619, 4.111, 11.993], [0.225, 12.032, 6.967], [10.94, 1.056, 5.495], [14.263, 13.589, 0.835], [7.18, 5.432, 1.916], [13.167, 6.473, 0.41], [0.687, 9.671, 2.89], [5.836, 14.379, 8.957], [11.637, 9.579, 3.442], [0.232, 8.334, 12.143], [0.583, 7.71, 6.193], [2.216, 7.266, 10.542], [3.288, 13.015, 0.074], [4.522, 4.731, 1.574], [7.537, 3.496, 5.111], [11.578, 2.954, 7.491], [9.724, 3.267, 2.113], [12.749, 13.844, 6.735], [7.787, 12.304, 0.755], [5.622, 7.761, 12.738], [0.635, 0.876, 13.19]]}}, "run_times": ["melt and quench on the learned potential PET-MAD-S 1.6 (with VASP's single points, to correct its pressure), 6 runs (100 atoms): 2,745 to 2,847 s each on 4 vCPUs (Intel Xeon).", "r²SCAN+rVV10 relaxation in VASP, 6 runs (100 atoms): 591 to 1,296 s each on 16 vCPUs (AMD EPYC, Intel Xeon).", "a step, with no result, 4 runs: 149 to 7,457 s each on 16 vCPUs (AMD EPYC, Intel Xeon).", "r²SCAN+rVV10 elastic constants in VASP, 6 runs (100 atoms): 646 to 1,343 s each on 16 vCPUs (AMD EPYC).", "HSE06 levels in VASP, 4 runs (100 atoms): 225 to 340 s each on 16 vCPUs (AMD EPYC).", "r²SCAN optical spectrum in VASP, 4 runs (100 atoms): 577 to 772 s each on 16 vCPUs (AMD EPYC, Intel Xeon)."]}